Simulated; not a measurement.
{"formula": "CoMnGaO4", "space_group": "P4_122", "property": "magnetic ground state among collinear orders", "method": {"name": "r²SCAN+U (U = 2.3 eV on Co and 1.7 eV on Mn)", "program": "dft", "known_error": "On oxides and halides with a U in our tests, it told rightly whether a magnet has a net moment or is an antiferromagnet in 158 of 184, missed measured ordered moments by 0.3 μB on average, and gave an order to 10 of 11 that really have none. Its competing phases and elements may have used any of our builds. Put on one zero, their energies agreed within 0.13 meV per atom in nine of ten, but about one magnetic run in fifty ended in another state."}, "notes": ["The moments are spins alone, and a site's is that within a sphere whose radius is about 0.4 of its atom's shortest bond.", "In our tests on oxides, the gap in r²SCAN with a U missed measured ones by 0.5 eV on average, and was about as often too wide as too narrow."], "caution": "Some of these results are doubtful; see the notes after them.", "structure": {"cell": {"a": 5.883, "c": 8.322}, "sites": [["Co", "4a", 0, 0.246, 0], ["Mn", "4c", 0.2478, 0.2478, 0.375], ["Ga", "4b", 0.5, 0.2457, 0], ["O", "8d", 0.0275, 0.2441, 0.7683], ["O", "8d", 0.2443, 0.4674, 0.9887]], "relaxed_in": "r²SCAN+U (U = 2.3 eV on Co and 1.7 eV on Mn)", "starting_structure": "a calculated one from the Open Quantum Materials Database"}, "values": {"magnetic_order": "antiferromagnetic", "kind_of_order_is_decided_in_this_method": true, "net_moment_μB_per_formula_unit": 0.0, "site_moments_μB": {"Co": [0.05, -0.05, 0.0], "Mn": [3.98, -3.98]}, "list_of_orders": [{"order": "the ground state's order (spins opposed in half of the Mn–Mn pairs at 3.58 Å, all at 3.63 Å, all at 5.85 Å and half at 5.88 Å)", "energy_meV_per_magnetic_atom": -23}, {"order": "spins opposed in all of the Mn–Mn pairs at 3.58 Å, half at 3.63 Å, none at 5.85 Å and half at 5.88 Å", "energy_meV_per_magnetic_atom": -15.1}, {"order": "spins opposed in all of the Mn–Mn pairs at 3.58 Å, none at 3.63 Å, none at 5.85 Å and all at 5.88 Å", "energy_meV_per_magnetic_atom": -14.6}, {"order": "spins opposed in all of the Mn–Mn pairs at 3.58 Å, all at 3.63 Å, none at 5.85 Å and none at 5.88 Å", "energy_meV_per_magnetic_atom": -13.5}, {"order": "parallel spins", "energy_meV_per_magnetic_atom": 0}]}, "ground_state": {"method": "r²SCAN+U", "program": "dft", "energy_above_hull_meV_per_atom": 65}, "notes_on_the_results": {"notes": ["By their coarse meshes of k-points, the list's energies can be several meV off.", "Spins are opposed in half of the Mn–Mn pairs at 3.58 Å and in all at 3.62 Å. The spins form (210) layers 1.3 Å apart, two up and two down.", "This is the lowest state found from 16 collinear starts. The list's distances and energies, per Mn, are from rougher runs with fewer k-points, on the structure relaxed from parallel spins. With the two compared states relaxed and with the full k-points, this state lies 23 meV per Mn below parallel spins. The list leaves out further states, from −13.4 up."]}}